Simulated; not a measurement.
{"series": "Guests put into the same voids of amorphous Ti₃₇Al₂₇C₃₆, in which only the guest changes", "guest": "Sn", "host": "amorphous Ti₃₇Al₂₇C₃₆", "what": "One extra Sn atom, put in turn into each cell's roomiest void and the roomiest that lies 4.5 Å or more from that, and the lowest way that was found out of the place in which it comes to rest. That can be the site of a host atom, which it has pushed away. These are single hops, often uphill or with neighbours moving too, and not a path across the film.", "method": "Plane-wave PAW DFT in our DFT code, in neutral cells at the host's own lattice, with a Gaussian smearing of 0.1 eV and no vibrational terms. r²SCAN relaxed the atoms to about 0.025 eV/Å, and ran climbing-image elastic bands to 0.06, at the one k-point (¼, ¼, ¼) and without the program's default test that a top has only one unstable direction. Its energies are single points with a search for lower electronic states, on a shifted 2×2×2 mesh, with a smooth cutoff centred on 510 eV, and are extrapolated to no smearing. PBEsol and RPBE have the same structures, scaled to the host's volume in that functional, with no relaxation or search of their own, so a very low barrier can come out negative. They start from r²SCAN's state, or for a foreign guest from V to Ni afresh, with a moment on it.", "search": "The learned potential PET-MAD-S 1.6 let the guest fall, up to six times, to any lower state that it found within 2 Å or behind a barrier under 0.3 eV. It then pulled it in up to 16 directions until it rested in a well 2 Å or more away, and relaxed up to six of those paths. r²SCAN ran up to four of the lowest. From r²SCAN's start, another learned potential then made bands to up to 32 points around the guest, and r²SCAN ran up to three of the lowest. Where r²SCAN met a lower start, both searches proposed again from there, for up to six rounds in all. r²SCAN's lowest band from the last start that moves the guest 1.8 Å or more is given, with any that ends in a well preferred. In 1 of the voids a like guest's result pointed to a much lower path or site, so its path, or its whole structure with this guest in its place, was tried too, with more rounds from any lower start. ", "definitions": "The solution energy is the cell's with the guest, less the host's and that of an atom of the guest's element. Where the host relaxed to a lower state once the guest was taken out, that state is the reference (host_settled_by_eV). The barrier is the path's top over its start, and the top over the element is the sum of those two. Any settling of the glass along the path counts in its top and end. Where the guest's resting place includes the chief moves of a still lower state, which the same cell reached once a guest was taken out in another run, that one is the reference (host_settled_in_another_run_by_eV). An element's reference is its crystal, relaxed in each functional: white (β) Sn. A rate is (kT/h) exp(−barrier/kT), with that prefactor assumed, for a guest that is already at the start. It ignores the hop back, and so is no rate of diffusion. Neighbours lie within 0.45 Å of the sum of the two covalent radii. Charges and volumes are Bader's, and are null where the program warned of unstable basins at or beside the guest, and for Be, whose charges proved erratic. Moments are Hirshfeld's, and in a host that is otherwise no magnet a small one on the cell alone may be an artefact. atoms_near lists those within 3.6 Å of the guest, by their x, y and z from it in Å. band is at the one k-point, and gives each image's distance of the guest from its start in Å, and its energy in eV. Of the other bands, an unfinished one was usually stopped as too high, so its top is no saddle, and one to no well ends under 0.05 eV below its top. band's_warnings are the program's own codes. estimated_change_at_a_relaxed_volume_eV comes from the pressures and the bulk modulus, and isn't included in any value.", "lab_check": "This missed its check. It rests on three loose measurements of Cu's activation energy, with a mark of 25% on average. The last probably includes the energy of solution, and our mean top over the element is 58% under it. We found no value that we could use for amorphous Ta–N, Ta–Si–N, Ti–Si–N, W–N or a carbide. In 32 scored cases in metallic glasses the same barrier was on average 53% off, and too low in all. So these single hops' barriers and rates shouldn't be taken for those of long-range diffusion. No solution energy was checked.", "known_errors": "Sites differ, so in nitrides and carbides a case's mean solution energy has a standard error of about 0.24 eV (34% of its typical size), and its mean barrier one of 0.23 eV (18%). In other hosts those are 0.16 eV (26%) and 0.18 eV (16%). A missed path leaves a barrier too high, and a missed site leaves a solution energy too high and usually its barrier too low. A settling of the glass that no run exposed counts as binding, and leaves a solution energy too low. The later rounds of the search lowered the first round's top by over 0.1 eV in 161 of 791 voids. In 5% of hops the motion across the top is chiefly the host's, so the barrier of the guest's own step may differ. In 15 cases, a search twice as hard from another seed moved 90 solution energies by a mean of 0.24 eV (31% of their mean size): 22 down and 14 up by over 0.1 eV, and at worst by 2.0. It moved 88 barriers by a mean of 0.29 eV (22% of their mean size): 22 down and 24 up by over 0.1 eV, and at worst by 2.5. It moved those 15 cases' mean barriers by a mean of 0.16 eV (12% of their mean size). Going from the one k-point to the mesh moved 1309 barriers of voids and vacancies by a mean of 0.05 eV (5% of their mean size), and a 3×3×3 mesh then moved 16 voids' barriers by a mean of 0.02 eV (1% of their mean size). VASP's r²SCAN, on the same structures, differed from 23 barriers by a mean of 0.005 eV (0.5% of their mean size). The test of a top's order left 13 voids' barriers unchanged, 12 of them in metallic glasses. Three more, in trial cells of nitrides, gave no comparison, as the repeat found a lower start. No larger cell was tried.", "the_host": {"cells": "3 periodic cells with no surface, chosen from four or five for a low energy and no strong Bragg peak, though so small a cell can be partly ordered or demixed. Learned potentials quenched them from the melt (NEP89, under 1 GPa, at about 8 and 10 K/ps; PET-MAD-S 1.6 at about 200 K/ps). The learned PET-MAD-S 1.6 annealed each briefly and kept whichever of 550 or more local disturbances, swaps of unlike atoms among them, lowered it, and r²SCAN relaxed it to about zero stress. Such a glass can still settle further, and a deposited film can be more porous, less pure or crystalline.", "atoms_in_a_cell": {"Al": 30, "C": 40, "Ti": 40}, "in_r²SCAN_without_spin": {"density_g_cm3": 3.9, "one_cell's_rough_bulk_modulus_GPa": 140, "states_at_the_Fermi_level_per_eV_and_atom": 0.38}}, "over_the_voids": {"solution_energy_eV": {"count": 6, "mean": {"r²SCAN": 1.25, "PBEsol": 1.09, "RPBE": 1.3}, "r²SCAN's_range": [-0.04, 2.08], "r²SCAN's_standard_error": 0.31, "methods'_agreement_beyond_0.05_eV": {"on_each_member's_sign": {"agree": 5, "disagree": 1}, "on_each_pair's_order": {"agree": 13, "disagree": 0, "too_close_to_tell": 2}}}, "barrier_eV": {"count": 6, "mean": {"r²SCAN": 1.23, "PBEsol": 1.18, "RPBE": 1.13}, "r²SCAN's_range": [0.41, 1.97], "r²SCAN's_standard_error": 0.29, "methods'_agreement_beyond_0.05_eV": {"on_each_member's_sign": {"agree": 6, "disagree": 0}, "on_each_pair's_order": {"agree": 11, "disagree": 1, "too_close_to_tell": 3}}}, "top_over_the_element_eV": {"count": 6, "mean": {"r²SCAN": 2.48, "PBEsol": 2.27, "RPBE": 2.42}, "r²SCAN's_range": [1.73, 4.04], "r²SCAN's_standard_error": 0.37, "methods'_agreement_beyond_0.05_eV": {"on_each_member's_sign": {"agree": 6, "disagree": 0}, "on_each_pair's_order": {"agree": 14, "disagree": 0, "too_close_to_tell": 1}}}}, "voids": [{"cell": 1, "doubts": ["Some of these results are doubtful; see the notes after them."], "solution_energy_eV": {"r²SCAN": -0.04, "PBEsol": -0.34, "RPBE": 0.09}, "barrier_eV": {"r²SCAN": 1.79, "PBEsol": 1.93, "RPBE": 1.74}, "top_over_the_element_eV": {"r²SCAN": 1.75, "PBEsol": 1.59, "RPBE": 1.83}, "end_over_start_eV": {"r²SCAN": 0.09, "PBEsol": 0.14, "RPBE": 0.11}, "log10_of_the_hop's_rate_per_s": {"100 °C": {"r²SCAN": -11.3, "PBEsol": -13.1, "RPBE": -10.6, "spread": 2.5}, "400 °C": {"r²SCAN": -0.3, "PBEsol": -1.3, "RPBE": 0.1, "spread": 1.4}}, "in_r²SCAN": {"start's_distance_from_the_void_Å": 1.8, "at_the_start": {"neighbours": {"Al": {"count": 3, "shortest_Å": 2.66, "mean_Å": 2.74}, "Ti": {"count": 5, "shortest_Å": 2.78, "mean_Å": 2.85}}, "charge_e": null, "moment_μB": 0.0, "atoms_near": "Al 2.62 0.49 -0.05; Al -2.66 0.46 -0.21; Ti -1.23 0.06 -2.49; Ti 1.60 -1.35 1.84; Ti -0.86 2.65 -0.12; C 2.33 -1.61 -0.15; Al -0.81 -2.35 1.37; Ti 0.64 -2.36 -1.57; Ti 1.02 2.11 -1.89; Al -2.58 0.12 2.32; Al -2.52 -2.12 -1.13; C -0.14 2.65 2.26; C -1.21 2.40 -2.32; C 2.87 0.33 2.08"}, "host_atoms_displaced_over_1_Å_at_the_start": {"Al": 2}, "rise_in_the_cell's_pressure_on_insertion_GPa": 1.62, "estimated_change_at_a_relaxed_volume_eV": {"solution_energy": -0.07, "barrier": -0.08}, "at_the_top": {"neighbours": {"Al": {"count": 3, "shortest_Å": 2.47, "mean_Å": 2.65}, "C": {"count": 1, "shortest_Å": 2.54, "mean_Å": 2.54}, "Ti": {"count": 5, "shortest_Å": 2.63, "mean_Å": 2.79}}, "charge_e": null, "moment_μB": 0.0, "atoms_near": "Al -1.03 -0.24 2.23; C 1.98 -1.56 0.28; Al 2.45 0.59 0.41; Ti -1.60 0.11 -2.08; Ti 0.29 -2.41 -1.23; Ti 0.70 2.19 -1.52; Ti -1.14 2.61 0.39; Al -2.88 0.31 0.41; Ti 1.35 -1.34 2.27; Al 1.29 0.05 -2.87; C -1.56 2.40 -1.90; C -1.48 -2.08 -2.34; C 2.57 0.38 2.49"}, "moving_most_across_the_top": "Al, 2.5 Å from the guest", "at_the_end": {"neighbours": {"Al": {"count": 3, "shortest_Å": 2.75, "mean_Å": 2.78}, "Ti": {"count": 5, "shortest_Å": 2.69, "mean_Å": 2.88}}, "charge_e": -1.45, "volume_Å³": 28.9, "moment_μB": 0.0}, "jump_Å": 2.4, "neighbours_left_behind": 5, "other_atoms_that_moved_over_1_Å": ["Al 3.1"], "band": [[0.0, 0.0], [0.3, 0.46], [0.4, 1.0], [0.6, 1.75], [0.5, 1.13], [0.4, 1.21], [0.6, 1.27], [1.7, 0.67], [1.9, 0.6], [2.0, 0.26], [2.4, 0.09]], "other_bands'_tops_eV": ["2.48", "2.80 (unfinished)", "2.83 (unfinished)", "2.84 (unfinished)"], "proposed_paths_that_gave_no_band": 1, "moved_with_spin": false, "rise_in_the_cell's_pressure_from_start_to_top_GPa": 0.68}, "notes_on_the_results": {"doubts": ["The motion across the top is chiefly that of other atoms, so the barrier of the hopping atom's own step may differ."]}}, {"cell": 1, "took_the_site_of_a_host_atom": "C", "solution_energy_eV": {"r²SCAN": 2.08, "PBEsol": 2.08, "RPBE": 2.03}, "barrier_eV": {"r²SCAN": 1.97, "PBEsol": 1.9, "RPBE": 1.81}, "top_over_the_element_eV": {"r²SCAN": 4.04, "PBEsol": 3.97, "RPBE": 3.85}, "end_over_start_eV": {"r²SCAN": 1.11, "PBEsol": 0.8, "RPBE": 0.98}, "log10_of_the_hop's_rate_per_s": {"100 °C": {"r²SCAN": -13.7, "PBEsol": -12.7, "RPBE": -11.6, "spread": 2.1}, "400 °C": {"r²SCAN": -1.6, "PBEsol": -1.0, "RPBE": -0.4, "spread": 1.2}}, "host_settled_in_another_run_by_eV": {"r²SCAN": 0.41}, "in_r²SCAN": {"start's_distance_from_the_void_Å": 2.1, "at_the_start": {"neighbours": {"Al": {"count": 2, "shortest_Å": 2.63, "mean_Å": 2.64}, "Ti": {"count": 5, "shortest_Å": 2.66, "mean_Å": 2.89}}, "charge_e": null, "moment_μB": 0.0, "atoms_near": "Al 1.07 -2.40 -0.20; Al 2.11 0.08 -1.59; Ti -2.30 0.02 -1.33; C -1.28 -1.46 1.94; Ti 2.01 1.77 0.76; Ti 0.54 -0.93 2.63; Ti -1.44 2.08 1.39; C -2.94 1.07 0.34; Al -0.07 1.20 -2.93; Ti -0.15 -1.88 -2.71; C 0.19 3.27 0.63; Al -2.51 -2.31 0.54; Ti -2.93 -0.29 1.89; C 1.19 -0.36 -3.27"}, "host_atoms_displaced_over_1_Å_at_the_start": {"C": 3, "Ti": 1}, "rise_in_the_cell's_pressure_on_insertion_GPa": 3.3, "estimated_change_at_a_relaxed_volume_eV": {"solution_energy": -0.17, "barrier": -0.08}, "at_the_top": {"neighbours": {"Al": {"count": 4, "shortest_Å": 2.49, "mean_Å": 2.67}, "Ti": {"count": 4, "shortest_Å": 2.61, "mean_Å": 2.95}}, "charge_e": -1.65, "volume_Å³": 30.6, "moment_μB": 0.0}, "moving_most_across_the_top": "the guest", "at_the_end": {"neighbours": {"Al": {"count": 4, "shortest_Å": 2.55, "mean_Å": 2.71}, "Ti": {"count": 4, "shortest_Å": 2.69, "mean_Å": 2.86}}, "charge_e": null, "moment_μB": 0.0}, "jump_Å": 2.67, "neighbours_left_behind": 3, "other_atoms_that_moved_over_1_Å": ["C 2.1", "Al 1.6", "Ti 1.2", "C 1.1", "Al 1.0", "C 1.0"], "band": [[0.0, 0.0], [0.1, 0.3], [0.2, 0.43], [1.8, 1.72], [2.6], [2.8, 1.28], [2.7, 0.99]], "other_bands'_tops_eV": ["2.08", "2.10", "2.08 (unfinished)", "2.45 (unfinished)", "2.81 (unfinished)"], "moved_with_spin": false, "rise_in_the_cell's_pressure_from_start_to_top_GPa": 0.5}}, {"cell": 2, "solution_energy_eV": {"r²SCAN": 1.09, "PBEsol": 0.9, "RPBE": 1.22}, "barrier_eV": {"r²SCAN": 0.63, "PBEsol": 0.62}, "top_over_the_element_eV": {"r²SCAN": 1.73, "PBEsol": 1.52, "RPBE": 1.71}, "end_over_start_eV": {"r²SCAN": 0.26, "PBEsol": 0.4, "RPBE": 0.23}, "log10_of_the_hop's_rate_per_s": {"100 °C": {"r²SCAN": 4.3, "PBEsol": 4.5, "RPBE": 6.3, "spread": 2.0}, "400 °C": {"r²SCAN": 8.4, "PBEsol": 8.5, "RPBE": 9.5, "spread": 1.1}}, "in_r²SCAN": {"start's_distance_from_the_void_Å": 0.5, "at_the_start": {"neighbours": {"Al": {"count": 5, "shortest_Å": 2.58, "mean_Å": 2.71}, "Ti": {"count": 3, "shortest_Å": 2.72, "mean_Å": 2.81}}, "charge_e": null, "moment_μB": 0.0}, "host_atoms_displaced_over_1_Å_at_the_start": {}, "rise_in_the_cell's_pressure_on_insertion_GPa": 1.71, "estimated_change_at_a_relaxed_volume_eV": {"solution_energy": -0.1, "barrier": -0.03}, "at_the_top": {"neighbours": {"Al": {"count": 5, "shortest_Å": 2.64, "mean_Å": 2.78}, "Ti": {"count": 2, "shortest_Å": 2.59, "mean_Å": 2.87}}, "charge_e": null, "moment_μB": 0.0, "atoms_near": "Ti 2.07 1.22 -0.96; Al -2.33 -0.95 0.78; Al -1.99 1.80 0.43; Al 0.87 -2.64 -0.27; Al 0.30 -0.98 2.61; Al -1.62 -1.92 -1.59; Al 2.67 -1.14 0.95; Ti 0.59 -0.62 -3.04; Al -1.67 1.23 -2.39; Al -0.71 1.38 2.95; Al -0.37 3.21 -1.18; C 2.44 2.34 0.76; Ti 2.10 1.25 2.59"}, "moving_most_across_the_top": "the guest", "at_the_end": {"neighbours": {"Al": {"count": 5, "shortest_Å": 2.58, "mean_Å": 2.75}, "Ti": {"count": 4, "shortest_Å": 2.69, "mean_Å": 2.96}}, "charge_e": null, "moment_μB": 0.0}, "jump_Å": 2.24, "neighbours_left_behind": 4, "other_atoms_that_moved_over_1_Å": [], "band": [[0.0, 0.0], [0.3, 0.19], [0.8, 0.47], [1.2], [1.5, 0.44], [1.8, 0.45], [2.0, 0.36], [2.1, 0.2], [1.9, 0.3], [2.1, 0.19], [2.2, 0.13]], "other_bands'_tops_eV": ["0.49", "0.49", "0.49", "0.49 (to no well)", "0.94 (unfinished)"], "moved_with_spin": false, "rise_in_the_cell's_pressure_from_start_to_top_GPa": 0.26}}, {"cell": 2, "solution_energy_eV": {"r²SCAN": 1.21, "PBEsol": 1.19, "RPBE": 1.32}, "barrier_eV": {"r²SCAN": 0.75, "PBEsol": 0.48, "RPBE": 0.63}, "top_over_the_element_eV": {"r²SCAN": 1.96, "PBEsol": 1.67, "RPBE": 1.95}, "end_over_start_eV": {"r²SCAN": 0.2, "PBEsol": 0.16, "RPBE": 0.21}, "log10_of_the_hop's_rate_per_s": {"100 °C": {"r²SCAN": 2.8, "PBEsol": 6.4, "RPBE": 4.4, "spread": 3.6}, "400 °C": {"r²SCAN": 7.5, "PBEsol": 9.6, "RPBE": 8.5, "spread": 2.1}}, "in_r²SCAN": {"start's_distance_from_the_void_Å": 1.4, "at_the_start": {"neighbours": {"Al": {"count": 4, "shortest_Å": 2.65, "mean_Å": 2.79}, "Ti": {"count": 4, "shortest_Å": 2.7, "mean_Å": 2.96}}, "charge_e": null, "moment_μB": 0.0, "atoms_near": "Al -0.01 0.87 -2.51; Ti -2.53 0.14 0.93; Al 2.38 -0.41 -1.30; Ti -0.43 -2.03 1.88; Al 1.57 2.26 -0.82; Al 2.14 -0.33 1.91; C -0.26 -2.93 0.03; Ti 0.15 -2.05 -2.31; C -1.96 2.29 0.86; Al 0.03 0.53 3.13; Ti -2.38 -0.44 -2.16; C -1.77 1.79 -2.48; Al -0.44 3.51 0.36; C 1.67 -2.20 2.25; Ti 1.86 -3.05 0.35"}, "host_atoms_displaced_over_1_Å_at_the_start": {"Al": 2}, "rise_in_the_cell's_pressure_on_insertion_GPa": 2.04, "estimated_change_at_a_relaxed_volume_eV": {"solution_energy": -0.14, "barrier": 0.09}, "at_the_top": {"neighbours": {"Al": {"count": 4, "shortest_Å": 2.68, "mean_Å": 2.83}, "Ti": {"count": 4, "shortest_Å": 2.78, "mean_Å": 2.85}}, "charge_e": null, "moment_μB": 0.0, "atoms_near": "Al 2.50 -0.36 -0.89; Ti -2.34 0.24 1.48; Ti 0.29 -2.11 -1.80; Ti -2.29 -0.42 -1.55; Al 0.12 1.32 2.47; Al 1.69 2.20 -0.66; C -0.11 -2.89 0.60; Al -0.13 0.43 -2.93; Ti -0.25 -1.86 2.40; C -1.60 1.72 -2.05; C -1.49 2.43 1.64; Al 2.21 -0.21 2.44"}, "moving_most_across_the_top": "Al, 3.0 Å from the guest", "at_the_end": {"neighbours": {"Al": {"count": 5, "shortest_Å": 2.73, "mean_Å": 2.81}, "C": {"count": 1, "shortest_Å": 2.32, "mean_Å": 2.32}, "Ti": {"count": 3, "shortest_Å": 2.8, "mean_Å": 2.94}}, "charge_e": null, "moment_μB": 0.0}, "jump_Å": 2.05, "neighbours_left_behind": 3, "other_atoms_that_moved_over_1_Å": ["Al 2.5", "Al 2.5", "Al 2.4"], "band": [[0.0, 0.0], [0.1, 0.23], [0.3, 0.56], [0.4, 0.71], [0.5], [0.7, 0.83], [0.9, 0.75], [1.1, 0.64], [1.4, 0.46], [1.7, 0.31], [2.0, 0.23]], "other_bands'_tops_eV": ["1.35", "1.60", "1.16 (unfinished)", "1.73 (unfinished)", "2.44 (unfinished)"], "moved_with_spin": false, "rise_in_the_cell's_pressure_from_start_to_top_GPa": -0.85}}, {"cell": 3, "solution_energy_eV": {"r²SCAN": 1.21, "PBEsol": 0.98, "RPBE": 1.22}, "barrier_eV": {"r²SCAN": 1.82, "PBEsol": 1.81}, "top_over_the_element_eV": {"r²SCAN": 3.03, "PBEsol": 2.79, "RPBE": 3.01}, "end_over_start_eV": {"r²SCAN": 1.29, "PBEsol": 1.21, "RPBE": 1.16}, "log10_of_the_hop's_rate_per_s": {"100 °C": {"r²SCAN": -11.6, "PBEsol": -11.6, "RPBE": -11.2, "spread": 0.4}, "400 °C": {"r²SCAN": -0.4, "PBEsol": -0.4, "RPBE": -0.2, "spread": 0.2}}, "in_r²SCAN": {"start's_distance_from_the_void_Å": 1.3, "at_the_start": {"neighbours": {"Al": {"count": 3, "shortest_Å": 2.58, "mean_Å": 2.69}, "Ti": {"count": 3, "shortest_Å": 2.81, "mean_Å": 2.96}}, "charge_e": null, "moment_μB": 0.0, "atoms_near": "Al 2.57 -0.22 0.04; C 0.81 2.38 1.01; Al -0.70 -1.60 2.12; Al -1.77 -0.63 -2.02; Ti -2.58 0.30 1.06; Ti -0.81 2.69 -0.39; Al 0.26 -3.09 -0.10; Ti -0.30 1.61 2.78; Al 1.98 -1.69 -1.97; C 0.94 -0.48 -3.15; C -1.68 0.00 2.98; Al -2.55 -2.30 0.14; C -3.32 -0.70 -0.77; Al 2.30 1.65 2.10; C -2.76 2.24 0.38"}, "host_atoms_displaced_over_1_Å_at_the_start": {"C": 2}, "rise_in_the_cell's_pressure_on_insertion_GPa": 1.71, "estimated_change_at_a_relaxed_volume_eV": {"solution_energy": -0.09, "barrier": -0.07}, "at_the_top": {"neighbours": {"Al": {"count": 6, "shortest_Å": 2.46, "mean_Å": 2.64}, "Ti": {"count": 1, "shortest_Å": 2.98, "mean_Å": 2.98}}, "charge_e": null, "moment_μB": 0.0, "atoms_near": "Al 1.21 1.96 -0.86; Al 0.55 -2.44 -0.09; Al -0.52 -0.51 2.40; Al -1.69 0.57 -1.98; Al -2.50 -1.30 0.02; Al 2.21 -0.61 -1.77; Ti -2.45 1.29 1.09; C 1.13 0.68 -2.96; C 0.87 3.01 0.86; C -3.26 0.40 -0.76; C -1.49 1.14 3.02"}, "moving_most_across_the_top": "Al, 2.5 Å from the guest", "at_the_end": {"neighbours": {"Al": {"count": 3, "shortest_Å": 2.53, "mean_Å": 2.59}, "C": {"count": 2, "shortest_Å": 2.25, "mean_Å": 2.31}, "Ti": {"count": 4, "shortest_Å": 2.84, "mean_Å": 3.14}}, "charge_e": null, "moment_μB": 0.0}, "jump_Å": 2.43, "neighbours_left_behind": 5, "other_atoms_that_moved_over_1_Å": ["Al 2.7"], "band": [[0.0, 0.0], [0.3, 0.15], [0.5, -0.01], [0.8, 0.34], [1.1, 1.37], [1.1, 1.97], [1.2, 1.91], [1.8, 1.65], [2.3, 1.66], [2.3, 1.68], [2.4, 1.29]], "other_bands'_tops_eV": ["2.14", "2.29", "2.43", "2.29 (unfinished)"], "proposed_paths_that_gave_no_band": 1, "moved_with_spin": false, "rise_in_the_cell's_pressure_from_start_to_top_GPa": 0.61}}, {"cell": 3, "took_the_site_of_a_host_atom": "Al", "solution_energy_eV": {"r²SCAN": 1.95, "PBEsol": 1.72, "RPBE": 1.89}, "barrier_eV": {"r²SCAN": 0.41, "PBEsol": 0.37, "RPBE": 0.32}, "top_over_the_element_eV": {"r²SCAN": 2.36, "PBEsol": 2.1, "RPBE": 2.21}, "end_over_start_eV": {"r²SCAN": -0.46, "RPBE": -0.41}, "log10_of_the_hop's_rate_per_s": {"100 °C": {"r²SCAN": 7.3, "PBEsol": 7.9, "RPBE": 8.6, "spread": 1.3}, "400 °C": {"r²SCAN": 10.1, "PBEsol": 10.4, "RPBE": 10.8, "spread": 0.7}}, "host_settled_by_eV": {"r²SCAN": 0.08}, "in_r²SCAN": {"start's_distance_from_the_void_Å": 1.4, "at_the_start": {"neighbours": {"Al": {"count": 5, "shortest_Å": 2.73, "mean_Å": 2.82}, "C": {"count": 1, "shortest_Å": 2.49, "mean_Å": 2.49}, "Ti": {"count": 6, "shortest_Å": 2.97, "mean_Å": 3.08}}, "charge_e": null, "moment_μB": 0.0, "atoms_near": "C -0.79 0.04 -2.36; Al 2.60 0.64 -0.50; Al -0.03 0.25 2.72; Al 0.38 2.73 -0.58; Al -0.21 -2.87 -0.09; Al -0.01 -1.72 -2.37; Ti -2.29 -1.20 -1.47; Ti -1.79 1.95 1.41; Ti 1.98 -1.22 1.94; Ti 1.11 0.68 -2.80; Ti -1.89 1.68 -1.87; C -1.98 0.02 2.60; Ti -2.34 -1.70 1.55; C -3.13 0.52 -0.84; Ti 1.98 2.00 2.12"}, "host_atoms_displaced_over_1_Å_at_the_start": {"Al": 2, "C": 2, "Ti": 2}, "rise_in_the_cell's_pressure_on_insertion_GPa": 2.4, "estimated_change_at_a_relaxed_volume_eV": {"solution_energy": -0.18, "barrier": -0.01}, "at_the_top": {"neighbours": {"Al": {"count": 5, "shortest_Å": 2.65, "mean_Å": 2.88}, "Ti": {"count": 5, "shortest_Å": 2.79, "mean_Å": 3.04}}, "charge_e": null, "moment_μB": 0.0, "atoms_near": "Al -0.14 -1.03 -2.44; Al -0.03 1.18 2.50; C -0.83 0.86 -2.51; Ti 2.04 -0.32 1.88; Ti -2.37 -0.25 -1.59; Al 2.53 1.46 -0.53; Al 0.37 2.95 -0.32; Ti -2.58 -0.71 1.42; Al -0.03 -2.19 2.10; Ti 2.45 -1.38 -1.28; Al -0.02 -3.11 -0.31; C -2.00 0.95 2.47; Ti 1.07 1.44 -2.91; C -3.09 1.52 -0.96"}, "moving_most_across_the_top": "Al, 5.5 Å from the guest", "at_the_end": {"neighbours": {"Al": {"count": 4, "shortest_Å": 2.55, "mean_Å": 2.71}, "Ti": {"count": 6, "shortest_Å": 2.95, "mean_Å": 3.07}}, "charge_e": null, "moment_μB": 0.0}, "jump_Å": 2.59, "neighbours_left_behind": 6, "other_atoms_that_moved_over_1_Å": ["Al 2.7", "Al 2.6", "Al 2.6"], "band": [[0.0, 0.0], [0.3, 0.1], [0.7, 0.38], [0.9, 0.43], [1.1, 0.34], [1.4, 0.29], [1.6, 0.38], [1.7, 0.32], [2.0, -0.07], [2.2, -0.3], [2.6, -0.44]], "other_bands'_tops_eV": ["0.43", "0.48", "0.48", "1.13 (unfinished)", "2.90 (unfinished)"], "moved_with_spin": false, "rise_in_the_cell's_pressure_from_start_to_top_GPa": 0.09}}], "run_times": ["a search for paths on the learned potential PET-MAD-S 1.6 (111 atoms): 4,025 s on 16 vCPUs (AMD EPYC).", "r²SCAN relaxations and elastic bands in our DFT code, for a guest in a void, 12 runs (111 atoms): 558 to 5,472 s each on 16 vCPUs (AMD EPYC, AMD EPYC 9755, Intel Xeon, Intel Xeon 6975P-C, Intel Xeon Platinum 8488C).", "searches for saddles and their ends with a learned potential, and not DFT, 7 runs (111 atoms): 25 to 106 s each on one shared H100.", "searches for lower electronic states, and single points in r²SCAN, PBEsol and RPBE, in our DFT code, 4 runs (111 atoms): 1,346 to 3,382 s each on 16 vCPUs (AMD EPYC, AMD EPYC 9755, Intel Xeon).", "searches for lower electronic states, and single points in r²SCAN, PBEsol and RPBE, in our DFT code, 3 runs (110 to 111 atoms): 26 to 70 s each on one H100.", "r²SCAN relaxations and elastic bands in our DFT code, for a guest in a void, 3 runs (111 atoms): 29 to 70 s each on one H100.", "a search for paths on the learned potential PET-MAD-S 1.6 (111 atoms): 1,225 s on 4 vCPUs (AMD EPYC).", "r²SCAN relaxation of an element's crystal in our DFT code (2 atoms): 33 s on 8 vCPUs (AMD EPYC).", "PBEsol relaxation of an element's crystal in our DFT code (2 atoms): 26 s on 8 vCPUs (AMD EPYC).", "RPBE relaxation of an element's crystal in our DFT code (2 atoms): 28 s on 8 vCPUs (AMD EPYC).", "searches for lower electronic states, and single points in r²SCAN, PBEsol and RPBE, in our DFT code, 3 runs (110 atoms): 23 to 27 s each on one H200."]}